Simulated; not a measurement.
{"formula": "Ca3Cu8Ga3", "space_group": "C2/m", "property": "Bader charges", "method": {"name": "r²SCAN, with Bader's analysis of the density", "program": "our DFT code", "known_error": "In our tests on over 100 crystals, our DFT code's and VASP's mean charges of an element differed by 0.01 e in the median, and by about 0.3 e at most, in perchlorates, where our DFT code's match a calculation with all the electrons."}, "notes": ["Sites are numbered by element in the order of the structure's list, and are given only where an element's atoms differ by 0.05 e or more.", "A Bader charge is not an oxidation state: in a salt it's usually smaller, and in an alloy it also counts how the atoms share the space.", "Our own script averages the atoms' charges, and gives any maximum of the density on a bond between two like atoms of a non-metal or metalloid to those atoms.", "Electrons between the atoms, as in an electride, count as an atom's unless the density has a maximum there."], "values": {"mean_charges_e": {"Ca": 1.37, "Cu": -0.43, "Ga": -0.23}, "charges_of_unlike_sites_e": {"Cu1": -0.44, "Cu2": -0.49, "Cu3": -0.5, "Cu4": -0.28, "Ga1": -0.15, "Ga2": -0.27}, "mean_basin_volumes_Å3": {"Ca": 13.1, "Cu": 16.8, "Ga": 18.9}}, "structure": {"cell": {"a": 15.044, "b": 4.197, "c": 8.81, "beta": 124.23}, "sites": [["Ca", "2a", 0, 0, 0], ["Ca", "4i", 0.304, 0, 0.3202], ["Cu", "4i", 0.1185, 0, 0.3928], ["Cu", "4i", 0.1221, 0, 0.8352], ["Cu", "4i", 0.3338, 0, 0.694], ["Cu", "4i", 0.4977, 0, 0.2948], ["Ga", "2c", 0, 0, 0.5], ["Ga", "4i", 0.3249, 0, 0.9802]], "relaxed_in": "r²SCAN", "starting_structure": "a calculated one from the Alexandria database"}, "ground_state": {"method": "r²SCAN", "program": "our DFT code", "energy_above_hull_meV_per_atom": 53, "magnetic_order": "none"}, "run_times": {"this_property": ["Our DFT code, r²SCAN single point with Bader charges (14 atoms, 400 k-points): 42 s on 16 vCPUs (Intel Xeon)."]}}